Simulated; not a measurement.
{"material": "amorphous SiO₂/largely crystalline HfO₂ with an oxide layer of 50% Lu and 50% V", "family": "dipole layers between amorphous silica and largely crystalline hafnia", "design": {"dopant": "V", "codopant": "Lu", "share": 50}, "added_cations_1e14_per_cm2": {"Lu": 3.63, "V": 3.63}, "method": "Learned potentials made this structure. NEP89 quenched the two films, and PET-MAD relaxed them, and then, with every mass set to 25 u, melted the middle of the stack at 5000 K, held it at 3200 K for 4.5 ps, cooled it to 1400 K in 9 ps and then to 100 K, and relaxed it. r²SCAN at 500 eV (PAW, Γ point, dipole correction) then relaxed it for up to 12 steps, towards 0.12 eV/Å. Atoms tagged 0 stayed where the potentials put them, and those tagged 2 moved as one body. The undoped stacks' and crystalline oxides' values were calculated beforehand in the DFT code, with the same PAW files. A threshold shift is the vacuum step of a blank, which is the same stack with a layer of HfO₂, less this stack's.", "check_against_measurements": "This method missed its check: for six elements, differences between mean shifts were 0.32 V off, where 0.25 was allowed and predicting no change gives 0.44. That supports a large change's direction, and not its size. The other quantities are unchecked. No measured shift was compared for Lu. No measured shift was compared for V.", "limits": "There is no silicon channel, gate metal or fixed charge, and the layer was put at the interface by hand. The potentials have no explicit long-range electrostatics. PET-MAD's energies favour large dipoles more than r²SCAN's do, so it probably exaggerates differences between layers. The slab's free faces can set its gap. The melt's height is fixed by an assumed volume for each oxide, which the added thickness mostly repeats.", "note": "This is one small glass. Its step scatters from glass to glass by 0.6 to 1.2 V, depending on the layer, so only the mean of many is a prediction. A state's shares are as the DFT code divides it among the atoms, and another division would give other shares.", "zero_of_the_shifts": "The blank only adds HfO₂ to HfO₂, which should shift nothing, yet its vacuum step lies 0.26 ± 0.05 V from that of the stack with no layer, for an unknown cause. So the zero of these shifts is unsure by about that much, and those from the blank were mostly more negative than the measured ones. This layer's mean shift is negative from the blank and positive from the stack with no layer, so the calculation doesn't show which way it moves a threshold.", "threshold_shift_of_all_cells_V": {"mean": -0.132, "standard_error": 0.076, "cells": 128, "mean_from_the_stack_with_no_layer": 0.132}, "r2SCAN": {"vacuum_step_hafnia_less_silica_eV": -0.77, "slab_gap_eV": 2.096, "highest_filled_state_shares": {"Si": 0.0, "O": 0.95, "Hf": 0.05, "V": 0.0, "Lu": 0.0}, "lowest_empty_state_shares": {"Si": 0.01, "O": 0.27, "Hf": 0.02, "V": 0.7, "Lu": 0.0}, "threshold_shift_V": -0.496, "largest_force_left_eV_per_angstrom": 0.082, "dopants": {"Lu": {"effective_coordination_number": 4.94, "oxygen_bond_angstrom": 2.187, "share_of_its_oxygens_on_Si": 0.76, "share_of_its_oxygens_on_Hf": 0.18}, "V": {"effective_coordination_number": 3.91, "oxygen_bond_angstrom": 1.725, "share_of_its_oxygens_on_Si": 0.18, "share_of_its_oxygens_on_Hf": 0.65}}, "Si_O_Si_bridges": 40, "oxygens_on_one_Si": 16, "O_O_bonds": 0}, "structure_from_the_learned_potentials": {"cell_angstrom": [10.5, 10.5, 29.0], "elements": "Si O Si O O O O O O Si O O Si O O O Si O O O Si O O O Si O O O O O Si O Si Si Si Si Si Si O O O O O Si Si O O O Si O O Si O Si Si O O Si O Si O O O O Si O O O O O Si O O O O Hf O O O O Hf O O Hf O Hf Hf O O O O O Hf O Hf O Hf O Hf Hf Hf O Hf O Hf O Hf O Hf O O Hf O O Hf O Hf O O O O O O Hf Hf Hf Hf O O O O Hf O O O O O O O O O Hf O O O O O V O O Lu Lu V O Lu Lu O O O O O O O V O O O V", "tags": "110101100111101110000000111110101111000111001001001010011001101110010001122221121222121211112112111212122211222112112211121112211222222211112212111111111111111111111111", "positions_angstrom": [[8.567, 1.94, 13.051], [7.912, 0.624, 12.284], [9.562, 9.841, 6.304], [10.065, 8.48, 11.708], [8.583, 8.67, 5.696], [8.081, 0.51, 15.405], [1.347, 2.341, 11.912], [3.155, 3.699, 7.859], [9.185, 4.072, 5.599], [3.83, 3.938, 13.704], [2.47, 0.733, 9.642], [0.142, 0.395, 10.659], [7.949, 8.51, 9.373], [2.905, 9.26, 7.592], [4.081, 9.273, 10.05], [5.389, 3.359, 9.544], [2.763, 9.656, 9.203], [1.441, 1.63, 7.295], [7.373, 2.01, 5.779], [2.531, 6.176, 7.309], [7.741, 3.559, 6.23], [5.068, 5.57, 7.589], [2.299, 7.861, 5.368], [6.284, 1.317, 8.05], [1.306, 1.556, 10.468], [1.093, 2.88, 9.534], [9.509, 8.925, 9.2], [3.924, 3.947, 12.048], [7.863, 8.381, 12.941], [8.574, 0.166, 7.321], [6.231, 8.132, 13.479], [7.752, 3.458, 7.886], [4.407, 9.873, 11.563], [6.704, 2.644, 8.912], [4.832, 4.432, 10.702], [6.992, 0.613, 10.923], [7.122, 0.737, 6.794], [2.515, 6.272, 5.692], [0.587, 4.054, 7.315], [3.101, 10.361, 12.343], [5.438, 0.642, 11.344], [3.767, 5.338, 9.782], [2.121, 0.061, 5.391], [1.067, 1.28, 5.726], [8.778, 7.433, 11.906], [4.037, 5.784, 5.215], [10.129, 0.573, 5.392], [1.511, 8.8, 9.814], [3.575, 5.255, 8.143], [0.416, 9.106, 6.816], [6.168, 4.983, 11.356], [7.108, 8.424, 6.395], [9.204, 5.984, 12.491], [5.492, 5.781, 6.028], [1.964, 9.177, 6.266], [7.215, 9.782, 10.038], [5.256, 8.704, 12.318], [1.657, 3.068, 8.031], [7.347, 8.009, 7.954], [1.794, 9.133, 15.506], [7.98, 7.319, 10.492], [6.373, 9.893, 6.236], [5.275, 4.214, 14.427], [2.706, 5.063, 14.261], [0.079, 9.288, 10.35], [0.985, 2.749, 5.017], [1.237, 5.369, 5.143], [7.481, 1.963, 10.167], [6.233, 7.219, 5.762], [6.572, 4.59, 5.702], [0.334, 4.105, 5.714], [3.894, 3.855, 16.907], [5.922, 5.708, 18.313], [2.39, 8.152, 22.163], [0.627, 3.218, 23.978], [4.139, 7.038, 22.449], [5.885, 5.631, 21.964], [0.302, 4.36, 19.402], [2.268, 7.577, 15.178], [7.644, 0.411, 23.915], [5.818, 1.105, 19.177], [4.135, 3.222, 23.976], [0.634, 0.409, 23.92], [4.133, 1.787, 22.451], [9.109, 7.972, 15.452], [0.639, 7.035, 22.456], [8.424, 9.687, 20.35], [7.631, 3.221, 23.974], [7.964, 1.278, 20.065], [0.973, 9.022, 16.852], [4.151, 1.41, 20.377], [5.939, 3.031, 19.144], [9.382, 4.371, 23.551], [7.412, 2.546, 14.053], [5.427, 4.742, 20.017], [2.378, 0.375, 21.966], [9.463, 2.719, 19.42], [0.489, 7.012, 20.283], [5.056, 9.835, 16.389], [2.381, 4.37, 23.551], [0.858, 8.233, 18.657], [5.883, 2.902, 22.156], [5.758, 4.756, 16.482], [4.132, 5.662, 23.917], [0.629, 1.784, 22.449], [4.146, 8.47, 23.978], [9.342, 5.888, 19.803], [8.232, 4.227, 19.836], [5.884, 4.372, 23.545], [7.639, 8.471, 23.976], [5.89, 8.155, 22.154], [5.831, 7.761, 19.049], [0.54, 1.686, 20.3], [9.382, 5.631, 21.97], [2.136, 4.403, 18.549], [2.113, 9.513, 19.376], [9.392, 9.623, 23.547], [9.393, 8.152, 22.162], [7.554, 5.678, 15.978], [3.562, 4.317, 19.846], [5.161, 1.324, 15.419], [0.644, 8.468, 23.983], [10.103, 3.799, 14.637], [2.38, 0.899, 19.672], [3.241, 2.01, 16.448], [7.635, 1.787, 22.445], [5.892, 9.62, 23.546], [4.602, 8.536, 17.754], [2.227, 6.293, 17.58], [5.887, 0.378, 21.964], [7.63, 5.663, 23.923], [7.639, 7.038, 22.45], [4.136, 0.411, 23.919], [2.38, 2.899, 22.166], [9.388, 0.378, 21.959], [2.376, 5.626, 21.968], [3.082, 10.164, 15.564], [4.04, 0.786, 17.879], [4.391, 6.315, 15.961], [2.081, 2.372, 18.206], [0.633, 5.66, 23.928], [2.391, 9.62, 23.551], [1.28, 4.305, 16.527], [9.381, 2.905, 22.158], [9.612, 6.695, 17.925], [7.25, 7.994, 17.425], [6.546, 9.603, 19.657], [6.852, 1.651, 15.704], [8.861, 3.288, 12.184], [9.767, 9.38, 19.086], [9.206, 9.73, 14.152], [1.807, 0.971, 13.545], [2.775, 6.084, 15.841], [9.929, 1.258, 13.594], [0.117, 4.197, 12.649], [7.124, 4.779, 13.15], [7.804, 7.294, 20.277], [0.854, 9.623, 14.296], [6.235, 6.579, 13.666], [3.181, 2.545, 14.272], [5.985, 8.997, 14.826], [6.494, 0.521, 17.327], [6.935, 3.097, 16.594], [8.386, 7.066, 16.644], [4.601, 6.846, 20.285], [1.244, 1.743, 15.727], [9.652, 2.707, 17.408], [0.21, 3.094, 16.068]]}, "structure_after_r2SCAN": {"cell_angstrom": [10.5, 10.5, 29.0], "elements": "Si O Si O O O O O O Si O O Si O O O Si O O O Si O O O Si O O O O O Si O Si Si Si Si Si Si O O O O O Si Si O O O Si O O Si O Si Si O O Si O Si O O O O Si O O O O O Si O O O O Hf O O O O Hf O O Hf O Hf Hf O O O O O Hf O Hf O Hf O Hf Hf Hf O Hf O Hf O Hf O Hf O O Hf O O Hf O Hf O O O O O O Hf Hf Hf Hf O O O O Hf O O O O O O O O O Hf O O O O O V O O Lu Lu V O Lu Lu O O O O O O O V O O O V", "tags": "110101100111101110000000111110101111000111001001001010011001101110010001122221121222121211112112111212122211222112112211121112211222222211112212111111111111111111111111", "positions_angstrom": [[8.975, 1.737, 12.884], [8.25, 0.481, 12.096], [9.562, 9.841, 6.304], [10.235, 8.401, 11.612], [8.583, 8.67, 5.696], [8.448, 0.18, 15.122], [1.658, 2.224, 11.832], [3.155, 3.699, 7.859], [9.185, 4.072, 5.599], [4.201, 3.73, 13.572], [2.624, 0.717, 9.569], [0.283, 0.349, 10.552], [8.079, 8.47, 9.31], [2.905, 9.26, 7.592], [4.294, 9.258, 9.902], [5.371, 3.296, 9.445], [2.908, 9.635, 9.182], [1.441, 1.63, 7.295], [7.373, 2.01, 5.779], [2.531, 6.176, 7.309], [7.741, 3.559, 6.23], [5.068, 5.57, 7.589], [2.299, 7.861, 5.368], [6.284, 1.317, 8.05], [1.455, 1.495, 10.397], [1.131, 2.854, 9.54], [9.644, 8.885, 9.124], [4.11, 3.855, 11.94], [8.081, 8.207, 12.79], [8.574, 0.166, 7.321], [6.461, 7.912, 13.259], [7.752, 3.458, 7.886], [4.649, 9.725, 11.454], [6.731, 2.625, 8.902], [4.959, 4.391, 10.609], [7.181, 0.552, 10.872], [7.122, 0.737, 6.794], [2.515, 6.272, 5.692], [0.587, 4.054, 7.315], [3.323, 10.153, 12.212], [5.661, 0.523, 11.391], [3.827, 5.326, 9.777], [2.121, 0.061, 5.391], [1.067, 1.28, 5.726], [8.982, 7.289, 11.745], [4.037, 5.784, 5.215], [10.129, 0.573, 5.392], [1.687, 8.756, 9.824], [3.575, 5.255, 8.143], [0.416, 9.106, 6.816], [6.377, 4.829, 11.175], [7.108, 8.424, 6.395], [9.461, 5.838, 12.262], [5.492, 5.781, 6.028], [1.964, 9.177, 6.266], [7.352, 9.744, 9.95], [5.488, 8.49, 12.098], [1.657, 3.068, 8.031], [7.347, 8.009, 7.954], [2.228, 8.892, 15.256], [8.163, 7.22, 10.352], [6.373, 9.893, 6.236], [5.69, 3.944, 14.194], [3.166, 4.871, 14.217], [0.226, 9.24, 10.266], [0.985, 2.749, 5.017], [1.237, 5.369, 5.143], [7.534, 1.96, 10.146], [6.233, 7.219, 5.762], [6.572, 4.59, 5.702], [0.334, 4.105, 5.714], [4.36, 3.631, 16.683], [6.569, 5.345, 18.023], [2.99, 7.754, 21.839], [1.227, 2.82, 23.654], [4.738, 6.64, 22.126], [6.484, 5.234, 21.64], [0.853, 3.982, 19.192], [2.884, 7.408, 14.926], [8.243, 0.013, 23.591], [6.412, 0.722, 18.953], [4.734, 2.824, 23.652], [1.233, 0.011, 23.597], [4.732, 1.389, 22.127], [9.64, 7.563, 15.072], [1.238, 6.637, 22.132], [9.033, 9.244, 20.061], [8.23, 2.823, 23.65], [8.518, 0.912, 19.813], [1.391, 8.673, 16.574], [4.734, 1.036, 20.084], [6.516, 2.639, 18.835], [9.981, 3.973, 23.227], [7.842, 2.35, 13.891], [6.089, 4.356, 19.715], [2.977, -0.023, 21.642], [10.0, 2.364, 19.201], [1.073, 6.618, 19.947], [5.411, 9.583, 16.198], [2.98, 3.972, 23.227], [1.503, 7.847, 18.358], [6.482, 2.505, 21.832], [6.275, 4.415, 16.232], [4.731, 5.264, 23.593], [1.228, 1.387, 22.125], [4.745, 8.072, 23.654], [9.908, 5.514, 19.463], [8.753, 3.885, 19.587], [6.484, 3.974, 23.221], [8.238, 8.073, 23.652], [6.489, 7.757, 21.83], [6.424, 7.401, 18.724], [1.103, 1.285, 19.993], [9.982, 5.233, 21.646], [2.71, 4.122, 18.359], [2.698, 9.162, 19.049], [9.992, 9.225, 23.223], [9.992, 7.755, 21.838], [8.021, 5.302, 15.508], [4.209, 3.967, 19.561], [5.581, 1.092, 15.192], [1.243, 8.07, 23.659], [10.613, 3.582, 14.392], [2.963, 0.552, 19.366], [3.69, 1.764, 16.242], [8.234, 1.389, 22.121], [6.491, 9.222, 23.222], [5.123, 8.228, 17.541], [2.725, 6.086, 17.387], [6.486, -0.02, 21.64], [8.23, 5.265, 23.599], [8.238, 6.64, 22.126], [4.735, 0.013, 23.595], [2.98, 2.501, 21.842], [9.987, -0.02, 21.636], [2.975, 5.229, 21.644], [3.457, 9.979, 15.382], [4.495, 0.486, 17.637], [4.967, 6.088, 15.806], [2.627, 2.12, 18.006], [1.232, 5.262, 23.604], [2.99, 9.222, 23.227], [1.676, 4.034, 16.422], [9.981, 2.507, 21.834], [10.074, 6.201, 17.539], [7.787, 7.59, 17.041], [7.173, 9.216, 19.325], [7.272, 1.352, 15.474], [9.269, 3.078, 12.0], [10.344, 8.945, 18.793], [9.619, 9.429, 13.912], [2.104, 0.817, 13.429], [3.355, 5.933, 15.668], [10.304, 0.992, 13.419], [0.47, 4.088, 12.406], [7.459, 4.579, 12.934], [8.407, 6.947, 19.968], [1.27, 9.37, 14.064], [6.484, 6.354, 13.394], [3.578, 2.332, 14.106], [6.22, 8.736, 14.614], [6.944, 0.2, 17.065], [7.422, 2.771, 16.399], [8.9, 6.645, 16.251], [5.221, 6.477, 19.969], [1.669, 1.51, 15.576], [10.08, 2.403, 17.191], [0.632, 2.869, 15.874]]}, "run_times": ["melt and quench of 2 cells with the learned potential PET-MAD, 64 runs (168 atoms): 2,407 to 5,410 s each on 4 vCPUs (AMD EPYC, Intel Xeon).", "r²SCAN relaxation, 128 runs (168 atoms): 108 to 1,601 s each on 16 vCPUs (AMD EPYC, Intel Xeon).", "HSE06 single point, 4 runs (168 atoms): 664 to 1,218 s each on 16 vCPUs (AMD EPYC, Intel Xeon)."]}